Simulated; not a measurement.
{"formula": "CaAl4O7", "space_group": "C2/c", "property": "relaxed structure and formation energy", "method": {"name": "r²SCAN", "program": "dft", "known_error": "On oxides and halides in our tests, it missed measured formation enthalpies by 0.07 eV per atom and volumes by 1% on average. Its competing phases and elements may have used any of our builds. Put on one zero, their energies agreed within 0.13 meV per atom in nine of ten, but about one magnetic run in fifty ended in another state."}, "notes": ["A learned potential took the relaxation's first steps, and DFT finished it. No distortion of lower symmetry was looked for, except any that an order of spins or orbitals brings, so the crystal may be unstable against one.", "The hull is built from a list of measured and predicted phases of these elements, in the same method. Most of those were relaxed by a learned potential and then loosely by DFT, which in a few left the potential's cell as it was.", "A label such as Al1 counts that element's sites, in the structure's order.", "A crystal with this formula and space group has been made, but this one began from another, predicted structure, and needn't have the same arrangement of atoms.", "The formation energy is relative to fcc Ca, fcc Al and O₂ molecules.", "The gap in r²SCAN is typically 20 to 30% too narrow, by our tests."], "structure": {"cell": {"a": 12.647, "b": 9.104, "c": 5.207, "beta": 98.29}, "sites": [["Ca", "4e", 0, 0.1456, 0.25], ["Al", "8f", 0.1099, 0.4414, 0.5077], ["Al", "8f", 0.1704, 0.0938, 0.7213], ["O", "4e", 0, 0.4954, 0.25], ["O", "8f", 0.1147, 0.041, -0.0057], ["O", "8f", 0.1167, 0.2557, 0.5839], ["O", "8f", 0.1908, 0.4416, 0.2343]], "relaxed_in": "r²SCAN", "before_relaxation": {"source": "a calculated one from the Open Quantum Materials Database", "space_group": "C2/c", "cell": {"a": 12.658, "b": 9.057, "c": 5.193, "beta": 99.26}, "sites": [["Ca", "4e", 0, 0.147, 0.25], ["Al", "8f", 0.1104, 0.4416, 0.5041], ["Al", "8f", 0.1704, 0.0951, 0.7302], ["O", "4e", 0, 0.4962, 0.25], ["O", "8f", 0.1149, 0.0433, 0.0032], ["O", "8f", 0.1161, 0.2564, 0.5881], ["O", "8f", 0.19, 0.4364, 0.2279]]}}, "values": {"formation_energy_eV_per_atom": -3.267, "energy_above_hull_meV_per_atom": 52, "cohesive_energy_eV_per_atom": 6.3, "band_gap_eV": 5.1, "gap_is_direct": false, "least_direct_gap_eV": 5.17, "density_g_per_cm3": 2.91, "volume_Å3_per_atom": 12.36, "magnetic_order": "none", "dimensions_of_bonding": 3, "is_polar": false, "nearest_neighbours_Å": {"Al–O": 1.73, "Ca–O": 2.31}, "neighbours": {"Ca": "7 O (6 at 2.31 to 2.46 and 1 at 3.19 Å) and 4 Al (2 at 3.06 and 2 at 3.08 Å) [2 more O at 3.63 Å]", "Al1": "5 O at 1.74 to 2.09 Å", "Al2": "4 O at 1.73 to 1.78 Å [AlO₄ tetrahedron, angles 101 to 122°]", "O1": "4 Al (2 at 1.85 and 2 at 2.09 Å, the nearest two 149° apart) and 1 Ca at 3.19 Å", "O2": "2 Al at 1.74 and 1.78 Å (124° apart) and 2 Ca at 2.31 and 2.46 Å", "O3": "2 Al at 1.73 and 1.74 Å (158° apart) and 1 Ca at 2.34 Å", "O4": "3 Al (1 at 1.77, 1 at 1.80 and 1 at 1.87 Å)"}, "shortest_distances_of_other_pairs_Å": {"Al–Al": 2.81, "Ca–Ca": 3.72}, "lowest_mixture_of_other_formulas": [{"formula": "CaAl2O4", "space_group": "P2_1/m", "share_of_atoms": 0.583, "formation_energy_eV_per_atom": -3.327, "structure_is_from": "the Materials Project"}, {"formula": "Al2O3", "space_group": "R-3c", "share_of_atoms": 0.417, "formation_energy_eV_per_atom": -3.308, "structure_is_from": "the Materials Project"}], "energy_above_that_mixture_meV_per_atom": 52}, "measured": ["Measured: density 2.9 g/cm³ (monoclinic, theoretical density).", "Measured: density 2.9 g/cm³ (specific gravity).", "Measured: density 2.91 g/cm³ (monoclinic).", "Measured: formation enthalpy -950.7 kcal/mol (298 K).", "Measured: formation enthalpy -4004 kJ/mol (298 K).", "Measured: volume 12.40 Å³/atom (diffraction).", "Measured: volume 12.32 Å³/atom (diffraction)."], "notes_on_the_results": {"notes": ["Through its 7 O, Ca shares edges with 2 Ca and 6 Al, and corners with 4 Al. Through its 5 O, Al1 shares edges with 1 Ca and 3 Al, and corners with 1 Ca and 5 Al (Al–O–Al 123 to 158°). Through its 4 O, Al2 shares edges with 2 Ca, and corners with 1 Ca and 5 Al (Al–O–Al 123 to 158°).", "Another structure of this formula, a measured one (COD 3500014) in space group C2/c too but with its atoms arranged differently, lies 49 meV per atom below the crystal. That structure has a formation energy of −3.317 eV per atom and 12.4 Å³ per atom, and is listed with 24 atoms in its primitive cell. On its own mesh of k-points, that structure's gap is 4.8 eV in r²SCAN.", "No moments survive from a start with parallel spins.", "The band gap is indirect, from the zone-boundary point k = (1, 0, 0) to Γ. The least direct gap lies at Γ. Here k is in the reciprocal axes of the conventional cell."]}, "run_times": {"relaxation_and_ground_state": ["The learned potential PET-MAD, first guess at the structure, which DFT may not use (24 atoms): 15 s on 4 vCPUs (AMD EPYC).", "r²SCAN single point (24 atoms, 30 k-points, spin-polarised): 9 s on 4 vCPUs (AMD EPYC).", "r²SCAN single point (24 atoms, 147 k-points): 8 s on 16 vCPUs (AMD EPYC).", "r²SCAN relaxation (24 atoms, 30 k-points, 5 steps): 7 s on 16 vCPUs (AMD EPYC).", "r²SCAN single point with band energies, 2 runs (24 atoms, 30 k-points): 5 s (bands at 27 k-points) and 8 s (bands at 79 k-points) on 16 vCPUs (AMD EPYC).", "Together these used 9.1 vCPU-minutes."]}}